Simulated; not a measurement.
{"formula": "Rh2Zn11", "space_group": "I-43m", "property": "vacancy", "of": {"defect": "Rh vacancy", "charge": 0}, "method": {"name": "r²SCAN supercell, relaxed in a fixed cell", "program": "dft", "known_error": "In 25 pure metals the vacancy's energy was 0.3 eV from the measured one on average and up to 1.1 eV off; no alloy or metallic compound was checked, and of magnetic compounds only two oxides, whose O vacancies were 0.3 and 0.9 eV too high."}, "notes": ["It is in a supercell of 104 atoms that repeats every 12.7 Å.", "In the compound the chemical potential of Rh is at most its element's, and wherever it is lower, the vacancy costs less by as much."], "structure": {"cell": {"a": 8.987}, "sites": [["Rh", "8c", 0.1725, 0.1725, 0.1725], ["Zn", "8c", 0.3934, 0.3934, 0.3934], ["Zn", "12e", 0.3557, 0, 0], ["Zn", "24g", 0.1906, 0.1906, 0.4583]], "relaxed_in": "r²SCAN", "starting_structure": "a calculated one from the Materials Project"}, "values": {"formation_energy_with_its_atom_put_in_its_element_eV": 1.92, "the_same_with_no_atom_moved_eV": 2.17, "element_as": "fcc Rh (space group Fm-3m)", "change_of_net_moment_muB": 0.0}, "ground_state": {"method": "r²SCAN", "program": "dft", "energy_above_hull_meV_per_atom": 0, "magnetic_order": "none"}, "notes_on_the_results": {"notes": ["Relaxing moves the nearest atoms: 12 Zn by 0.02 to 0.15 Å inwards.", "A learned potential (PET-OMat) gave DFT its first guess, and found no other low minimum by pushing the atoms around this vacancy."]}, "run_times": {"this_property": ["The learned potential PET-OMat, relaxations of a supercell with a vacancy (103 atoms, 1 defect position): 44 s on 16 vCPUs (AMD EPYC).", "r²SCAN relaxation in a fixed cell, 2 runs (16 k-points, 4 steps): 68 s (103 atoms) and 1.8 min (104 atoms) on 16 vCPUs (Intel Xeon).", "r²SCAN single point, 5 runs: from 40 s (103 atoms, 16 k-points) to 2.9 min (103 atoms, 5×5×5 k-mesh) on 16 vCPUs (Intel Xeon), summing to 7.3 min.", "r²SCAN single point (26 atoms, 4×4×4 k-mesh): 20 s on 4 vCPUs (Intel Xeon).", "Together these used 2.9 vCPU-hours.", "Its runs, timed or not, include those on the perfect crystal, but not any shared ones behind its element's energy."]}}